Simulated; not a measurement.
{"formula": "CaRhSb", "space_group": "Pnma", "property": "orbital make-up of the electronic states", "method": {"name": "r²SCAN, with Löwdin's projections of the states", "program": "our DFT code", "known_error": "In our tests on 61 crystals, our DFT code and VASP agreed within 0.05 eV on a centre and 1 point on a share nine times in ten, but another choice of orbitals often changes a share by 10 to 60% of itself, and typically moves a centre by 0.1 eV, or by 0.3 for an early metal's d and 0.7 for a metal's p."}, "notes": ["Our DFT code projects the states on free atoms' orbitals, made orthogonal by Löwdin's method, and our own script averages over energy, so counts and shares are approximate.", "A shell's centre is the mean energy of the middle 80% of its filled states, over all its element's atoms, and its marks are the means around their 10% and 90% points. Its count includes its share of the bonds, so a formally empty shell has one too.", "Energies are from the Fermi level, and states are counted down to −12 eV, or −17 for Sb 5s and Sb 5p. A shell may have gaps between its marks, so its centre is a mean and needn't be a level. Weight in a distant band can pull a mark far out, and the centre too.", "Densities of states are of both spins, and are converged to about 5%, except beside narrow peaks and in dips. Those at the Fermi level are averaged over about 0.1 eV, so beside a steep edge they take in its tail.", "The rest of the states lies in shells that aren't named, such as most elements' outer s, or in no orbital, as between the atoms. Most metals' empty p shells aren't projected on, so their neighbours' counts and shares take in part of that weight.", "The empty d shell of Ca is projected on for the shares, and not for the counts.", "The d shell of Ca is wide enough to take in part of the neighbours' states, so its weight at the Fermi level can be too high.", "These states are calculated without spin–orbit coupling, which would split Sb 5p."], "caution": "The crystal's structure or ground state is in some doubt; see the notes after the results.", "structure": {"cell": {"a": 7.359, "b": 4.59, "c": 7.707}, "sites": [["Ca", "4c", 0.0125, 0.25, 0.1961], ["Rh", "4c", 0.3162, 0.25, 0.9148], ["Sb", "4c", 0.189, 0.25, 0.5904]], "relaxed_in": "r²SCAN", "starting_structure": "a calculated one from the Open Quantum Materials Database"}, "values": {"filled_shells": {"Rh 4d": {"electrons_per_atom": 8.7, "centre_eV": -2.18, "lower_mark_eV": -3.9, "upper_mark_eV": -0.8}, "Sb 5s": {"electrons_per_atom": 1.6, "centre_eV": -9.92, "lower_mark_eV": -10.5, "upper_mark_eV": -6.7}, "Sb 5p": {"electrons_per_atom": 3.9, "centre_eV": -3.32, "lower_mark_eV": -4.8, "upper_mark_eV": -0.6}}, "states_at_the_fermi_level_per_eV_per_atom": 0.57, "mean_states_per_eV_per_atom_in_ranges_from_the_fermi_level": {"−1.5 to 0 eV": 0.74, "−0.3 to 0 eV": 0.58, "0 to 0.3 eV": 0.5, "0 to 1.5 eV": 0.39}, "shares_at_the_fermi_level_percent": {"Rh 4d": 41, "Sb 5p": 30, "Ca 3d": 18, "Sb 5s": 2, "the rest": 8}, "states_at_the_fermi_level_per_eV_per_atom_of_its_element": {"Ca 3d": 0.3, "Rh 4d": 0.7, "Sb 5s": 0.038, "Sb 5p": 0.51}}, "ground_state": {"method": "r²SCAN", "program": "our DFT code", "energy_above_hull_meV_per_atom": 14, "magnetic_order": "none"}, "notes_on_the_results": {"notes": ["Within 1.5 eV of the Fermi level the density of states, per eV and atom and averaged over about 0.1 eV, is highest (1.48) at the lower end of that range. Within 1.5 eV of the Fermi level it is lowest (0.20) at the upper end of that range.", "The remaining notes are on the crystal's structure and ground state.", "Started from a learned potential's guess instead, DFT relaxes the crystal into another form, with space group Pnma and 21.69 Å³ per atom, which is 9 meV per atom lower.", "Another structure of this formula, one from OQMD in space group Pnma too but with its atoms arranged differently, lies 9 meV per atom below the crystal."]}, "run_times": {"this_property": ["Our DFT code, r²SCAN single point with density of states, 2 runs (12 atoms, 200 k-points, 1,134-point k-mesh for the density of states): 29 to 41 s each on 16 vCPUs (AMD EPYC).", "Of these, the runs added for the analysis of the shells (methods run: r²SCAN) used 7.7 vCPU-minutes.", "Of these, the runs added for the analysis of the Fermi level (methods run: r²SCAN) used 11 vCPU-minutes.", "A calculation may also rest on runs that weren't added for it."]}}